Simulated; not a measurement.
{"formula": "Cu2ZnSiTeS3", "space_group": "Cm", "property": "point defect", "of": {"defect": "Al on Si's site"}, "method": {"name": "r²SCAN supercell at one k-point, searched from several starting structures in PBEsol, corrected for its size, and set against HSE06's band edges", "program": "VASP 6.6.1, with our DFT code for the band edges and the permittivity, and pydefect 0.10.1 for the correction", "known_error": "Twenty-four acceptors' levels were 0.26 eV from measured ones on average, and mostly too deep; formation energies were 0.5 eV off for Schottky and Frenkel pairs, nearly all in halides, and a like calculation of neutral oxygen vacancies was 0.8 eV off."}, "notes": ["Charges from +1 to −1 were calculated, in a supercell of 48 atoms whose images lie 10.1 Å apart. There, at one mean-value k-point, away from Γ, VASP relaxed eight defect structures with PBEsol, and then, with r²SCAN, the best at each charge that the defect held. A relaxation stops, often at its first step in the second functional, once it is predicted to gain under 4 meV more in the first or 8 meV in the second, and that gain is counted. One that runs out of steps may have up to 50 meV left. The size correction (after Kumagai and Oba) uses a static permittivity of 9.5 to 10.7 by axis.", "The remaining notes are on the crystal's structure and ground state.", "r²SCAN puts Cu's and Ag's filled d levels too high, so such a compound's gap is typically 0.6 to 1.1 eV too narrow, and can close."], "caution": "Some of these results are doubtful; see the notes after them.", "values": {"host_band_gap_eV": 1.85, "stable_charges": [0, -1], "transition_levels": [{"charges": "0/-1", "above_valence_band_eV": 0.2, "below_conduction_band_eV": 1.64, "kind": "probably a shallow acceptor"}], "formation_energy_with_fermi_level_at_valence_band_top_eV": {"0": 0.81, "-1": 1.02}, "formation_energy_with_fermi_level_in_mid_gap_eV": 0.09, "growth_for_these_energies": {"favours_the_defect": "most", "chemical_potentials_from_elements_at_0_K_eV": {"Al": -1.73, "Si": -0.18}, "in_equilibrium_with": ["the phases into which the crystal would decompose, in its place", "solid Cu₄Si from our own calculations", "solid SiS₂ from the Materials Project", "solid ZnTe from the Materials Project", "solid Cu₃SiTe₄ from Alexandria", "solid Cu₂ZnSiS₄ from the Materials Project", "solid CuAlS₂ from the Materials Project"]}, "unpaired_electrons": {"0": 1, "-1": 0}}, "structure": {"cell": {"a": 7.723, "b": 7.565, "c": 6.612, "beta": 124.77}, "sites": [["Cu", "4b", 0, 0.2187, 0], ["Zn", "2a", 0.4912, 0, 0.46], ["Si", "2a", 0.9632, 0, 0.4617], ["Te", "2a", 0.3554, 0, 0.7403], ["S", "2a", 0.8618, 0, 0.7052], ["S", "4b", 0.3581, 0.2681, 0.2246]], "relaxed_in": "r²SCAN", "starting_structure": "a calculated one from the Open Quantum Materials Database"}, "ground_state": {"method": "r²SCAN", "program": "our DFT code", "energy_above_hull_meV_per_atom": 50, "magnetic_order": "none"}, "notes_on_the_results": {"notes": ["Aligned by the mean electrostatic potential, HSE06's valence-band top lies 0.56 eV below r²SCAN's, and its conduction-band bottom 0.11 eV above r²SCAN's, whose gap is 1.18 eV with the supercell's settings. These values leave out spin–orbit coupling, which hardly changes the ground state's gap. Unless it is said below, a deep level stays put while those edges move, so its depth changes by that edge's shift.", "At a charge of 0 the hole has a wide orbital made of the band's own states, so that hole's energy is counted from the valence-band top, and moves with it from r²SCAN to HSE06.", "At a charge of −1, it has 3 S at 2.26 Å and 1 Te at 2.56 Å, where Si had 3 S at 2.17 Å and 1 Te at 2.49 Å. At a charge of 0, with one unpaired electron, it has 3 S at 2.26 Å and 1 Te at 2.58 Å, where Si had 3 S at 2.17 Å and 1 Te at 2.49 Å.", "These energies put the crystal 50 meV per atom above its competing phases of other formulas, so it is taken as level with them, which narrows the chemical potentials' range or fixes them.", "The following capture's numbers are only for information, and aren't settled, since a carrier has a wide orbital, which so small a cell confines. At a charge of 0 the defect can capture an electron from the conduction-band bottom, which frees 1.64 eV. The atoms then move, by 0.6 amu^½ Å in mass-weighted distance, and give 0.06 eV to phonons, so the emission peaks at 1.58 eV. Of that relaxation, 0.05 eV is the correction for the cell's size, mostly for the ions' polarisation beyond it. The motion and its forces are only those within the cell. They relax too little within the cell for the phonons' energy to be told from noise, but by a classical estimate the band is 0.13 eV wide at half its height at 300 K. The two states' parabolas cross 10.9 eV up, which is the classical barrier to capture without light. Any error in HSE06's gap passes into these energies.", "With the Fermi level at the valence-band top, the formation energy is 0.94 eV at a charge of +1. By these runs that charge is never stable, and in a larger cell the defect may not keep it.", "With the Fermi level less than 0.83 eV below the conduction-band bottom its energy is below zero, so it would form until it had pushed the Fermi level back. No growth is in equilibrium with so unstable a crystal. Its own atoms' chemical potentials are on average 0.05 eV higher than those that are used, and one element's may be many times that, which would shift the formation energies, but not the levels.", "The level (0/−1) is probably shallow, since nearly all of its depth is the correction for the cell's size. Only the nearest neighbours are listed, so longer bonds may be left out."]}, "run_times": {"this_property": ["Our DFT code, r²SCAN single point (8 atoms, 60 k-points): 8 s on 4 vCPUs (AMD EPYC).", "Our DFT code, HSE06 single point with band energies (8 atoms, 100 k-points, bands at 3 k-points): 75 s on 16 vCPUs (AMD EPYC).", "Our DFT code, r²SCAN single point with band energies (8 atoms, 128 k-points, bands at 4 k-points): 14 s on 4 vCPUs (AMD EPYC).", "Our DFT code, r²SCAN DFPT Γ-point phonons, permittivity and Born charges with their ground state (8 atoms, 128 k-points, further k-points of its own for the field's response): 55 s on 16 vCPUs (AMD EPYC).", "pydefect, finite-size charge corrections, 10 runs: 2 s each on 4 vCPUs, summing to 20 s.", "Its runs, timed or not, include those on the perfect crystal, and any on an element, but not those behind its hull of competing phases."]}}